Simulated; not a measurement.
{"formula": "HgS", "space_group": "P3_221", "property": "band gap under pressure", "method": {"name": "r²SCAN+rVV10, from cells of slightly less and more volume with the shape and atoms relaxed, at 0 K", "program": "dft", "known_error": "In our tests of r²SCAN on nine mostly stiff crystals without moments, the gap's dE/d ln V was on average 1.0 eV from the measured one and its dE/dP 7 meV per GPa, though a soft crystal's error per GPa can be many times that."}, "notes": ["Its molecules, chains or layers are only weakly bound to one another, so the modulus, and any slope per GPa, is rough.", "The slopes leave out spin–orbit coupling, which can change them.", "The remaining notes are on the crystal's structure and ground state.", "The gap in r²SCAN+rVV10 is typically 20 to 30% too narrow, by our tests."], "structure": {"cell": {"a": 4.161, "c": 9.533}, "sites": [["Hg", "3a", 0.277, 0, "2/3"], ["S", "3b", 0.5075, 0, "1/6"]], "relaxed_in": "r²SCAN+rVV10", "starting_structure": "a measured one from the Crystallography Open Database"}, "values": {"gap_slope_with_pressure_meV_per_GPa": -168, "gap_slope_with_log_volume_eV": 4.09, "least_direct_gap_slope_with_log_volume_eV": 3.87, "hydrostatic_bulk_modulus_GPa": 24.3}, "measured": ["The measured bulk modulus is 19.4 GPa, with a pressure derivative of 11.1, by high-pressure x-ray diffraction (Werner et al., Physical Review B, 1983).", "Crystals usually soften as they warm, so a modulus that is measured at room temperature tends to lie below the true one at 0 K.", "Measured: bulk modulus 19.4 GPa (cinnabar, powder, compressibility data).", "Measured: bulk modulus 19.4 GPa (cinnabar, diamond-anvil powder XRD)."], "ground_state": {"method": "r²SCAN+rVV10", "program": "dft", "energy_above_hull_meV_per_atom": 0, "band_gap_eV": 1.64, "band_gap_with_spin_orbit_eV": 1.62, "magnetic_order": "none"}, "notes_on_the_results": {"notes": ["With 2% less and more volume (steps of 0.02 in ln V), and the shape and atoms relaxed, the pressure changes by +0.53 and −0.44 GPa, which is a bulk modulus of 24.3 GPa. Each 1% of volume changes a by 0.40% and c by 0.19%.", "The r²SCAN+rVV10 gap changes by −81 meV when squeezed and by +83 meV when stretched, so dE/d ln V is 4.09 eV and dE/dP is −168.0 meV per GPa.", "The least direct gap changes by −76 meV when squeezed and by +79 meV when stretched, so its dE/d ln V is 3.87 eV and its dE/dP is −158.9 meV per GPa."]}, "run_times": {"this_property": ["r²SCAN+rVV10 relaxation in a fixed cell, 5 runs (6 atoms, 300 k-points): from 5 s (1 step) to 18 s (4 steps) on 16 vCPUs (AMD EPYC), summing to 48 s.", "r²SCAN+rVV10 single point with band energies, 3 runs (6 atoms, 72 k-points, bands at 35 k-points): 8 s each on 4 vCPUs (AMD EPYC), summing to 24 s.", "Together these used 14 vCPU-minutes."]}}